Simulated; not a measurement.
{"formula": "LiThPdIn", "space_group": "F-43m", "property": "relaxed structure and formation energy", "method": {"name": "r²SCAN", "program": "our DFT code", "known_error": "On alloys and other crystals with few anions or none in our tests, it missed measured formation enthalpies by 0.05 eV per atom and volumes by 1.5% on average. Its competing phases and elements may have used any of our builds. Put on one zero, their energies agreed within 0.13 meV per atom in nine of ten, but about one magnetic run in fifty ended in another state."}, "notes": ["A learned potential took the relaxation's first steps, and DFT finished it. No distortion of lower symmetry was looked for, except any that an order of spins or orbitals brings, so the crystal may be unstable against one.", "The values with spin–orbit coupling rest on a further run, with no atom moved. All the others leave it out. In our tests on ThN and ThTe, the coupling raised the formation energy by 0.01 eV per atom in our DFT code, but by 0.06 and 0.03 in VASP.", "The hull is built from a list of measured and predicted phases of these elements, in the same method. Most of those were relaxed by a learned potential and then loosely by DFT, which in a few left the potential's cell as it was.", "In our tests the cohesive energies of 22 transition metals missed by 0.4 eV per atom on average, and a compound carries its elements' errors in proportion.", "In our tests the cohesive energies of Th to Cm missed by up to 1 eV per atom.", "Our list of phases has no other structure of this formula, so none was compared.", "Thorium has no stable isotope, so this crystal is radioactive.", "Its two gaps alone don't show whether spin–orbit coupling has inverted the bands.", "In an intermetallic compound, boride, carbide or silicide of a transition metal, the gap in r²SCAN can be too wide as well as too narrow.", "With spin–orbit coupling a gap in r²SCAN is usually too narrow, unless the bands are inverted, so it needn't be nearer the real one than the gap without."], "caution": "Some of these results are doubtful; see the notes after them.", "structure": {"cell": {"a": 6.919}, "sites": [["Li", "4a", 0, 0, 0], ["Th", "4c", 0.25, 0.25, 0.25], ["Pd", "4b", 0.5, 0.5, 0.5], ["In", "4d", 0.75, 0.75, 0.75]], "relaxed_in": "r²SCAN", "before_relaxation": {"source": "a calculated one from the Alexandria database", "space_group": "F-43m", "cell": {"a": 6.942}, "sites": [["Li", "4a", 0, 0, 0], ["Th", "4c", 0.25, 0.25, 0.25], ["Pd", "4b", 0.5, 0.5, 0.5], ["In", "4d", 0.75, 0.75, 0.75]]}}, "values": {"formation_energy_eV_per_atom": -0.609, "energy_above_hull_meV_per_atom": 52, "cohesive_energy_eV_per_atom": 4.11, "band_gap_eV": 0.36, "gap_is_direct": false, "least_direct_gap_eV": 0.44, "density_g_per_cm3": 9.23, "volume_Å3_per_atom": 20.7, "magnetic_order": "none", "formation_energy_with_spin_orbit_eV_per_atom": -0.618, "band_gap_with_spin_orbit_eV": 0.12, "least_direct_gap_with_spin_orbit_eV": 0.22, "dimensions_of_bonding": 3, "is_polar": false, "nearest_neighbours_Å": {"Li–In": 3.0, "Th–Pd": 3.0}, "neighbours": {"Li": "4 In at 3.00 Å, 4 Th at 3.00 Å and 6 Pd at 3.46 Å", "Th": "4 Pd at 3.00 Å, 4 Li at 3.00 Å and 6 In at 3.46 Å", "Pd": "4 Th at 3.00 Å, 4 In at 3.00 Å and 6 Li at 3.46 Å", "In": "4 Li at 3.00 Å, 4 Pd at 3.00 Å and 6 Th at 3.46 Å"}, "lowest_mixture_of_other_formulas": [{"formula": "Th2Pd2In", "space_group": "P4/mbm", "share_of_atoms": 0.625, "formation_energy_eV_per_atom": -0.845, "structure_is_by_analogy": true}, {"formula": "Li2In", "space_group": "Cmcm", "share_of_atoms": 0.375, "formation_energy_eV_per_atom": -0.356, "structure_is_from": "the Materials Project"}], "energy_above_that_mixture_meV_per_atom": 52}, "notes_on_the_results": {"notes": ["With a gap as narrow as this crystal's, r²SCAN can put the wrong valley lowest, as it does in Ge.", "The formation energy is relative to bcc Li, fcc Th, fcc Pd (ferromagnetic in r²SCAN, unlike the real metal; the moments lower that metal by about 10 meV per Pd atom) and tetragonal In.", "No moments survive from a start with parallel spins.", "The band gap is indirect, from X to a point near k = (0.61, 0, 0). The least direct gap lies at X. Here k is in the reciprocal axes of the conventional cell."]}, "run_times": {"relaxation_and_ground_state": ["The learned potential PET-MAD, first guess at the structure, which DFT may not use (4 atoms): 11 s on 4 vCPUs (Intel Xeon).", "Our DFT code, r²SCAN single point, 5 runs (4 atoms): from 7 s (5×5×5 k-mesh) to 13 s (5×5×5 k-mesh, light settings) on 4 vCPUs (Intel Xeon), summing to 45 s.", "Our DFT code, r²SCAN relaxation (4 atoms, 6×6×6 k-mesh, 4 steps): 15 s on 4 vCPUs (Intel Xeon).", "Our DFT code, r²SCAN single point with band energies, 3 runs (4 atoms, 7×7×7 k-mesh): from 8 s (bands at 6 k-points) to 13 s (bands at 16 k-points) on 4 vCPUs (Intel Xeon), summing to 33 s.", "Our DFT code, r²SCAN+SOC single point with band energies, 2 runs (4 atoms, 5×5×5 k-mesh): 15 s (with a search for the band edges over many further k-points) and 16 s (bands at 10 k-points) on 4 vCPUs (Intel Xeon).", "Together these used 9.0 vCPU-minutes."]}}